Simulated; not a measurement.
{"formula": "PdSeO4", "space_group": "C2/c", "property": "doping limits", "method": {"name": "r²SCAN supercells of the charged native defects, at one k-point, corrected for their size, and set against HSE06's band edges", "program": "VASP 6.6.1, with our DFT code for the band edges and the permittivity, and pydefect 0.10.1 for the correction", "known_error": "Where two crystals' limits differed by 0.75 eV or more, the one with the lower value had reached the higher measured carrier density in 26 of 26 p-type pairs, mostly against three oxides, and 36 of 47 n-type ones, and in wide gaps the limits can be too hopeful by 0.7 eV or more."}, "notes": ["The limits are from vacancies of Pd, Se and O; the vacancy of a whole SeO₄ ion; interstitial Pd, Se and O; the antisites O on Pd, O on Se, Pd on O, Se on O, Se on Pd and Pd on Se. Net charges are in brackets, with any spin. With its electrons paired, each is taken at its usual charges, or, if it has none, at growing charges of both signs, up to one that is too great for it, and beyond 4 only as far as its ions' full charges lead. Unpaired electrons are tried where one of those states has a level for them. A listed state needn't be the defect's stable one anywhere in the gap, and at a high charge may include carriers that the host traps beside it. No molecular ion was calculated as an interstitial. The supercell has 48 atoms, and its images lie 9.9 Å apart. There, at one mean-value k-point, away from Γ, VASP relaxed 113 defect structures with PBEsol, and then, with r²SCAN, each defect's best at each charge that it held. A relaxation stops, often at its first step in the second functional, once it is predicted to gain under 4 meV more in the first or 8 meV in the second, and that gain is counted. One that runs out of steps may have up to 50 meV left. The size correction (after Kumagai and Oba) uses a static permittivity of 4.9 to 6.6 by axis.", "A limit is the Fermi level at which the first of these native defects costs nothing, and says nothing of whether a dopant dissolves or is shallow.", "The remaining notes are on the crystal's structure and ground state.", "In our tests on compounds of Rh, Ir, Pd, Pt or Au with oxygen or a halogen, the gap in r²SCAN was typically 30 to 50% narrower than HSE06's, which may itself be too wide."], "caution": "The crystal's structure or ground state is in some doubt; see the notes after the results.", "values": {"host_band_gap_eV": 3.3, "p_type_limit_above_valence_band_eV": -0.38, "n_type_limit_below_conduction_band_eV": 0.85, "growth_for_these_limits": "the one that needs the least gas"}, "structure": {"cell": {"a": 7.961, "b": 5.883, "c": 7.925, "beta": 96.81}, "sites": [["Pd", "4c", 0.25, 0.25, 0], ["Se", "4e", 0, 0.0712, 0.25], ["O", "8f", 0.0186, 0.2311, 0.0799], ["O", "8f", 0.1766, 0.0809, 0.7827]], "relaxed_in": "r²SCAN", "starting_structure": "a calculated one from the Materials Project"}, "ground_state": {"method": "r²SCAN", "program": "our DFT code", "energy_above_hull_meV_per_atom": 77, "magnetic_order": "none"}, "notes_on_the_results": {"notes": ["Aligned by the mean electrostatic potential, HSE06's valence-band top lies 0.95 eV below r²SCAN's, and its conduction-band bottom 0.72 eV above r²SCAN's, whose gap is 1.63 eV with the supercell's settings. In compounds of Pd, HSE06's gap may err either way, and the limits with it, which we haven't checked. The chemical potentials are bounded by the crystal's competing phases, calculated in our DFT code with r²SCAN at 0 K, and by O₂ at 1000 K and 1 bar, with free energies from CODATA and the NIST-JANAF tables. Any lower form of its own formula is ignored. These energies put the crystal 77 meV per atom above its competing phases of other formulas, so it is taken as level with them, which narrows the chemical potentials' range or fixes them. No growth is in equilibrium with so unstable a crystal. Its own atoms' chemical potentials are on average 0.08 eV higher than those that are used, and one element's may be many times that, which could shift a limit either way.", "p-type limit: −0.38 eV, counted from the valence-band top into the gap, and so inside the band. Only with the Fermi level there would interstitial Pd (2+) cost nothing. In a gap this wide, the error in that edge leaves it open whether p-type doping is hindered. This is with chemical potentials, counted from the elements at 0 K, of −1.06 eV for Pd, −2.13 eV for Se and −0.14 eV for O, in equilibrium with solid PdO₂ (structure by analogy), solid Pd(SeO₃)₂ (structure by analogy) and solid Pd₂O₃ from OQMD. By these energies the crystal can't form from O₂ at 1000 K and 1 bar (−1.10 eV for O), so the growth that needs the least of that gas is taken, whether or not it is the best. For p-type doping it is usually the worst. The limit depends on how stable solid PdO₂ and solid Pd₂O₃ really are, for which only a predicted structure was used.", "In that growth, with the Fermi level at the valence-band top, the formation energies, in the order in which the donors would pin it, are 0.76 eV for interstitial Pd (2+), 1.37 eV for interstitial Se (2+), 2.02 eV for Se on Pd (2+), 2.15 eV for Pd on O (2+), 1.14 eV for interstitial Pd (+, spin 1/2), 1.73 eV for Se on Pd (+, spin 1/2), 1.88 eV for interstitial Se (+, spin 1/2), 2.22 eV for Pd on O (+, spin 1/2), 2.70 eV for Se on O (+, spin 1/2), 5.66 eV for the SeO₄ vacancy (2+) and 3.23 eV for O on Se (+, spin 3/2). Where a defect costs more at a greater charge, by these energies it never takes that charge with the Fermi level in the gap. Interstitial Pd (2+) has 4 O at 2.02 to 2.42 Å.", "n-type limit: 0.85 eV, counted from the conduction-band bottom into the gap. With the Fermi level there, the Pd vacancy (2−) costs nothing. This is in the same growth. The limit depends on how stable solid PdO₂ and solid Pd₂O₃ really are, for which only a predicted structure was used.", "In that growth, with the Fermi level at the conduction-band bottom, the formation energies, in the order in which the acceptors would pin it, are −1.70 eV for the Pd vacancy (2−), −1.14 eV for O on Pd (2−, spin 1), −0.12 eV for interstitial O (2−), −0.02 eV for Pd on Se (3−, spin 1/2), 0.00 eV for Pd on Se (2−), 0.86 eV for O on Se (4−), 0.95 eV for Pd on Se (4−), 0.74 eV for O on Se (3−, spin 1/2), 0.80 eV for Pd on O (2−), 0.43 eV for interstitial O (−, spin 1/2), 1.71 eV for Pd on O (3−, spin 1/2), 1.39 eV for O on Se (2−, spin 1), 1.02 eV for Pd on Se (−, spin 3/2), 2.33 eV for Se on O (2−, spin 1), 1.99 eV for Pd on O (−, spin 1/2), 2.71 eV for O on Se (−, spin 1/2) and 3.57 eV for Se on O (−, spin 1/2). Where a defect costs more at a greater charge, by these energies it never takes that charge with the Fermi level in the gap. For the Se vacancy (6−), O on Pd (4−), O on Se (6−), O on Se (8−), Pd on O (4−), a lower form of Se on O (2−, spin 1) and Se on O (4−) there is only a rough estimate from PBEsol, by which each would pin the Fermi level later. Around the Pd vacancy (2−), its 4 nearest O (at first 2.02 Å away) move by up to 0.2 Å outwards.", "The O vacancy (2+), the O vacancy (+), the SeO₄ vacancy (+), interstitial Se (6+), interstitial Se (4+), interstitial Se (5+), interstitial Se (3+), O on Pd (2+), O on Pd (+), O on Se (2+), O on Se (4+), O on Se (3+), Pd on O (4+), Pd on O (3+), Se on O (2+), Se on O (4+), Se on O (3+), Se on Pd (4+), Se on Pd (3+), the Pd vacancy (−) and O on Pd (−) are left out, since each doesn't hold that charge here, and takes electrons from the valence band or from distant atoms. O on Pd (3−) and Se on O (3−) are left out, since each doesn't hold that charge here, and gives electrons to the conduction band or to distant atoms. Whether a defect holds a charge was tested only in PBEsol or r²SCAN, so a state that is left out might be held with the Fermi level between r²SCAN's band edge and HSE06's. The p-type limit lies beyond r²SCAN's own band edge, so such a state could pin the Fermi level sooner. A hole or an electron in a wide orbital that is made of a band's own states is taken to move with that band's edge from r²SCAN to HSE06. The formation energies above include that change, which is 1.91 eV for the SeO₄ vacancy (2+), 0.72 eV for Pd on O (3−, spin 1/2) and 0.72 eV for Se on O (−, spin 1/2).", "The remaining notes are on the crystal's structure and ground state.", "Learned potentials relaxed some other structures of this formula and put them higher, and DFT didn't calculate them, so one may still be lower."]}, "run_times": {"this_property": ["Our DFT code, r²SCAN single point (12 atoms, 48 k-points): 10 s on 4 vCPUs (Intel Xeon Platinum 8488C).", "Our DFT code, HSE06 single point with band energies (12 atoms, 48 k-points, bands at 6 k-points): 73 s on 16 vCPUs (AMD EPYC).", "Our DFT code, r²SCAN single point with band energies (12 atoms, 108 k-points, bands at 4 k-points): 9 s on 4 vCPUs (AMD EPYC).", "Our DFT code, r²SCAN DFPT Γ-point phonons, permittivity and Born charges with their ground state (12 atoms, 96 k-points, further k-points of its own for the field's response): 41 s on 16 vCPUs (Intel Xeon).", "pydefect, finite-size charge corrections, 152 runs: 2 to 4 s each on 4 vCPUs, summing to 5.2 min.", "Its runs, timed or not, include those on the perfect crystal, and any on an element, but not those behind its hull of competing phases."]}}